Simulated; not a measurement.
{"formula": "Rh2CuSn", "space_group": "Fm-3m", "property": "surface energy and work function", "of": {"face": "(1 0 0)", "terminations": ["2 Rh, with CuSn at 1.54 Å beneath it as cut", "CuSn, with 2 Rh at 1.54 Å beneath it as cut"]}, "method": {"name": "r²SCAN on a slab", "program": "dft", "known_error": "In our r²SCAN tests, work functions were 0.2 eV too low on average and up to 0.7 (37 faces of 16 crystals), and five elements' mean surface energies within 21% of measurement; compounds' are untested."}, "notes": ["The surface stress is rough: in our test on one face of a metal, it went from 0.8 to 1.9 N/m with the mesh and the thickness.", "The cut breaks 21.1 Rh–Cu (2.66 Å), 21.1 Rh–Sn (2.66 Å), 10.6 Cu–Sn (3.08 Å) and 10.6 Rh–Rh (3.08 Å) bonds per nm², for the two new faces together.", "The slab's two sides differ, so its energy and stress are their means, and any pair of numbers is in the order of the terminations.", "The slab is bare and stoichiometric. A learned potential (PET-OMat) chose its cut and starting positions, from which r²SCAN relaxed it, with its middle held. A reconstruction may have been missed, and no other thickness was tried.", "The values leave out spin–orbit coupling."], "structure": {"cell": {"a": 6.154}, "sites": [["Rh", "8c", 0.25, 0.25, 0.25], ["Cu", "4a", 0, 0, 0], ["Sn", "4b", 0.5, 0.5, 0.5]], "relaxed_in": "r²SCAN", "starting_structure": "a measured one from the Crystallography Open Database", "slab": {"atoms": 20, "thickness_A": 15.4, "surface_cell": {"a": 4.35, "b": 4.35, "gamma": 90.0}}}, "values": {"mean_surface_energy_J_per_m2": 2.26, "work_function_eV": [4.24, 3.89], "mean_tensile_surface_stress_averaged_over_directions_N_per_m": 1.3, "outer_atoms_move_out_from_slab_middle_A": [{"Rh": -0.15}, {"Sn": 0.0, "Cu": -0.08}]}, "ground_state": {"method": "r²SCAN", "program": "dft", "energy_above_hull_meV_per_atom": 0, "magnetic_order": "none"}, "notes_on_the_results": {"notes": ["Another cut of this face gives 2.21 J/m².", "Another cut of this face gives 2.19 J/m²."]}, "run_times": {"this_property": ["The learned potential PET-OMat, first guess at the structure, which DFT may not use (4 atoms): 8 s on 4 vCPUs (AMD EPYC).", "The learned potential PET-OMat, screening and relaxations of candidate slabs, 3 runs (at most 112 atoms): from 17 s (1 face) to 59 s (8 faces) on 16 vCPUs (Intel Xeon), summing to 1.9 min.", "r²SCAN relaxation in a fixed cell, 6 runs (cell with vacuum): from 17 s (16 atoms, 81 k-points, 5 steps) to 67 s (40 atoms, 36 k-points, 5 steps) on 16 vCPUs, summing to 3.7 min.", "r²SCAN single point, 6 runs: from 24 s (20 atoms, 169 k-points, cell with vacuum) to 62 s (40 atoms, 81 k-points, cell with vacuum) on 16 vCPUs (AMD EPYC), summing to 4.7 min.", "r²SCAN single point, 5 runs: from 27 s (4 atoms, 3,718 k-points) to 50 s (8 atoms, 1,782 k-points) on 4 vCPUs (AMD EPYC), summing to 3.1 min.", "Together these used 3.0 vCPU-hours.", "These runs were for 6 cuts of its faces together."]}}